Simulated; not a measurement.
{"formula": "CuInSiS4", "space_group": "I-4", "property": "electronic permittivity and Born charges", "method": {"name": "HSE06 perturbation theory, with the ions held, on the structure from r²SCAN", "program": "dft", "known_error": "In our tests of HSE06 on 19 crystals without moments, the electronic permittivity was typically 2% from the measured one, and at worst 35% too low."}, "notes": ["The indices and the reflectance, at normal incidence, hold well below the gap and above the vibrations, and the polarisability is by Clausius and Mossotti's relation. A single permittivity is a mean over directions, and the single index and the reflectance follow from the mean electronic permittivity. The principal indices are listed lowest first, and the birefringence is their spread.", "Tensors have x along a and y in the plane of a and b, and a Born tensor is that of the atom at its site's listed position, with a row for each direction of the field.", "The structure's stability wasn't tested in HSE06.", "The remaining notes are on the crystal's structure and ground state.", "r²SCAN puts Cu's and Ag's filled d levels too high, so such a compound's gap is typically 0.6 to 1.1 eV too narrow, and can close."], "caution": "Some of these results are doubtful; see the notes after them.", "structure": {"cell": {"a": 5.597, "c": 9.74}, "sites": [["Cu", "2a", 0, 0, 0], ["In", "2b", 0, 0, 0.5], ["Si", "2c", 0, 0.5, 0.25], ["S", "8g", 0.2167, 0.2547, 0.1375]], "relaxed_in": "r²SCAN", "starting_structure": "a calculated one, made by putting other elements into a structure from the Materials Project or the Crystallography Open Database and relaxing it with the learned potential PET-OMat"}, "values": {"electronic_permittivity": 5.58, "refractive_index": 2.36, "principal_refractive_indices": [2.355, 2.367, 2.367], "birefringence": 0.013, "reflectance_below_the_gap": 0.164, "electronic_polarisability_Å3_per_formula_unit": 22.0, "electronic_permittivity_tensor": [[5.6, 0, 0], [0, 5.6, 0], [0, 0, 5.54]], "born_charges_e": [{"site": "Cu", "mean": 0.76, "tensor": [[0.79, 0.01, 0], [-0.01, 0.79, 0], [0, 0, 0.69]]}, {"site": "In", "mean": 3.0, "tensor": [[3.02, 0.45, 0], [-0.45, 3.02, 0], [0, 0, 2.94]]}, {"site": "Si", "mean": 2.85, "tensor": [[2.63, -0.47, 0], [0.47, 2.63, 0], [0, 0, 3.28]]}, {"site": "S", "mean": -1.65, "tensor": [[-1.81, 0.04, 0.72], [0.04, -1.41, -0.16], [0.78, -0.35, -1.73]]}]}, "ground_state": {"method": "r²SCAN", "program": "dft", "energy_above_hull_meV_per_atom": 0, "magnetic_order": "none"}, "notes_on_the_results": {"notes": ["Those differ slightly, which adds to the error of any difference between the runs, and can by itself fail a check.", "The field's first k-mesh was too coarse, so HSE06's response is from a finer one."]}, "run_times": {"this_property": ["HSE06 single point (7 atoms, 32 k-points): 9 s on 16 vCPUs (AMD EPYC).", "HSE06 DFPT permittivity and Born charges with their ground state (7 atoms, 32 k-points): 4.7 min on 16 vCPUs (AMD EPYC).", "r²SCAN DFPT permittivity and Born charges with their ground state (7 atoms, 32 k-points): 48 s on 4 vCPUs (AMD EPYC).", "r²SCAN DFPT permittivity and Born charges with their ground state (7 atoms, 5×5×5 k-mesh, further k-points of its own for the field's response): 12 s on 16 vCPUs (AMD EPYC).", "HSE06 DFPT permittivity and Born charges with their ground state (7 atoms, 5×5×5 k-mesh, further k-points of its own for the field's response): 49 s on 32 vCPUs (AMD EPYC).", "Together these used 1.8 vCPU-hours."]}}